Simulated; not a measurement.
{"material": "amorphous Ba₀.₅P₀.₅O₁.₅N₀.₁₇ on GaN", "family": "amorphous insulators on GaN and silicon carbide", "design": {"channel": "GaN", "host": "Ba", "guest": "P", "share": 0.5, "nitrogen": 0.1}, "what": "one cell of amorphous Ba₀.₅P₀.₅O₁.₅N₀.₁₇", "formula": "Ba19N7O56P19", "method": "Quenched from the melt with the learned potential PET-MAD, which also gave the vibrations, and relaxed with its cell in r²SCAN (our DFT code). The gap with vibrations is from one snapshot, so its difference from the gap at rest is noisy. A gap is at Γ. It passes over one filled level for every 20 anions, and up to as many empty ones that are spread over fewer than ten atoms. The optical permittivity is from r²SCAN in VASP.", "check_against_measurements": {"summary": "Barriers for holes were compared with 18 photoemission values from three groups, mostly of simple oxides on GaN. A change of insulator within one group's values was 0.63 eV off, against 1.03 eV for predicting no change, but among the metal oxides alone it was hardly better than predicting no change. Barriers for electrons failed the same check (1.6 eV off, no better than no change), and oxynitrides, the interface's own dipole and the other properties are unchecked.", "properties": {"barrier for holes": {"bar": "missed, with an error in a change of 0.63 eV, where 0.5 was allowed and predicting no change gives 1.03", "least_change_taken_as_resolved": "0.65 eV"}}, "failed": {"barrier for electrons": "an error in a change of 1.63 eV, against a bar of 0.50 and 1.60 for predicting no change"}}, "known_limit": "Against 12 measured cases on GaN and SiC, ten of this method's conduction edges were within about 0.8 eV, as often high as low. MgO's was about 3 eV too low, and that of an oxide of Al and Ti 1.5 eV too high. So a change in the barrier for electrons between insulators was no better than predicting none.", "caveats": ["By our own rule, a cell is partly crystallised if its cations' strongest Bragg peak is over half a perfect crystal's. Glassy ones have 0.15 to 0.4 of it, and some lie between.", "The hybrid's gaps of these glasses can miss those of real films by about 2 eV either way. Silica's is 9.9 eV against a measured 8.9 (Afanas'ev and Stesmans, 2000), and MgO's barriers on GaN are 2.3 eV for holes and 0.1 for electrons, against a measured 1.2 and 2.8 (Supardan and colleagues, 2019)."], "quench_ps": 14.1, "partly_crystallised": false, "density_g_cm3": 4.07, "optical_permittivity_zz": 2.803, "gap_ev": {"r2scan": 4.401, "hse06": 4.354, "dielectric_dependent_pbe0": 6.023, "dielectric_dependent_pbe0_with_vibrations": 6.535}, "cations": {"Ba": {"anions_around": 7.0, "median_bond_angstrom": 2.792}, "P": {"anions_around": 3.895, "median_bond_angstrom": 1.536}}, "largest_force_left_ev_angstrom": 0.054, "structure_from_learned_potential": {"lattice_angstrom": [[12.027, 0.0, 0.0], [0.0, 12.027, 0.0], [0.0, 0.0, 12.027]], "sites_fractional": [["O", 0.7634, 0.0764, 0.2717], ["Ba", 0.1802, 0.1226, 0.244], ["Ba", 0.6393, 0.2847, 0.1282], ["O", 0.2078, 0.8872, 0.4139], ["Ba", 0.3809, 0.956, 0.7265], ["O", 0.919, 0.8445, 0.5849], ["O", 0.054, 0.2215, 0.0514], ["Ba", 0.3049, 0.7572, 0.2438], ["O", 0.8876, 0.8069, 0.8604], ["O", 0.3375, 0.5494, 0.2111], ["P", 0.4118, 0.1616, 0.9747], ["O", 0.3841, 0.8589, 0.5219], ["O", 0.0993, 0.698, 0.2417], ["O", 0.2809, 0.2984, 0.5964], ["P", 0.6141, 0.0094, 0.968], ["Ba", 0.7475, 0.919, 0.7047], ["O", 0.8881, 0.1548, 0.9434], ["O", 0.0473, 0.3298, 0.3589], ["P", 0.4248, 0.9687, 0.1181], ["O", 0.2715, 0.6949, 0.4629], ["N", 0.7449, 0.119, 0.5473], ["Ba", 0.8439, 0.2673, 0.3698], ["N", 0.8581, 0.2767, 0.1354], ["O", 0.359, 0.8045, 0.9053], ["N", 0.9433, 0.0612, 0.1373], ["O", 0.7211, 0.707, 0.7773], ["O", 0.3812, 0.1269, 0.8569], ["O", 0.146, 0.51, 0.9185], ["O", 0.506, 0.4604, 0.1277], ["O", 0.5848, 0.9662, 0.8543], ["P", 0.4637, 0.5365, 0.2201], ["P", 0.1718, 0.4357, 0.8166], ["P", 0.815, 0.6995, 0.8676], ["O", 0.7591, 0.5915, 0.2881], ["O", 0.1893, 0.4703, 0.4122], ["O", 0.3088, 0.1734, 0.0469], ["O", 0.5164, 0.6898, 0.5368], ["P", 0.7838, 0.1923, 0.643], ["O", 0.2261, 0.1457, 0.4565], ["Ba", 0.4655, 0.3143, 0.7422], ["O", 0.8918, 0.6003, 0.8433], ["O", 0.5159, 0.6501, 0.2212], ["O", 0.4826, 0.4794, 0.3409], ["O", 0.5428, 0.8448, 0.3901], ["P", 0.0292, 0.5963, 0.2288], ["Ba", 0.5482, 0.0741, 0.4243], ["N", 0.7713, 0.1441, 0.7659], ["P", 0.9216, 0.7229, 0.5481], ["P", 0.5119, 0.8115, 0.5077], ["Ba", 0.3534, 0.5169, 0.546], ["O", 0.5675, 0.8884, 0.5932], ["P", 0.2577, 0.8124, 0.5033], ["P", 0.935, 0.1862, 0.0873], ["O", 0.3049, 0.9445, 0.0601], ["Ba", 0.0948, 0.7039, 0.7835], ["O", 0.6814, 0.9395, 0.0433], ["O", 0.4001, 0.1273, 0.5808], ["P", 0.8355, 0.5836, 0.3849], ["P", 0.879, 0.0247, 0.2537], ["O", 0.1979, 0.9356, 0.8791], ["N", 0.8287, 0.6996, 0.4569], ["O", 0.9546, 0.6023, 0.1287], ["O", 0.8421, 0.3026, 0.6309], ["P", 0.2601, 0.8606, 0.9605], ["Ba", 0.6797, 0.7873, 0.2243], ["O", 0.5219, 0.5143, 0.7577], ["O", 0.6768, 0.1286, 0.9549], ["Ba", 0.5414, 0.6505, 0.9075], ["O", 0.2273, 0.3289, 0.2546], ["Ba", 0.9652, 0.8279, 0.0716], ["Ba", 0.1493, 0.1597, 0.8639], ["P", 0.544, 0.3662, 0.3852], ["Ba", 0.0344, 0.4249, 0.5746], ["Ba", 0.678, 0.55, 0.6226], ["Ba", 0.2891, 0.4017, 0.064], ["O", 0.7505, 0.3133, 0.9059], ["O", 0.1822, 0.783, 0.022], ["O", 0.6585, 0.364, 0.3325], ["O", 0.2703, 0.3582, 0.8462], ["Ba", 0.9327, 0.4388, 0.983], ["O", 0.4802, 0.2674, 0.9724], ["N", 0.9988, 0.6384, 0.6005], ["P", 0.2792, 0.1738, 0.5694], ["O", 0.4785, 0.2661, 0.346], ["N", 0.4935, 0.0567, 0.0319], ["O", 0.758, 0.6897, 0.9817], ["O", 0.4835, 0.8598, 0.125], ["Ba", 0.0617, 0.0023, 0.5241], ["O", 0.829, 0.4825, 0.4609], ["O", 0.8733, 0.897, 0.2502], ["O", 0.9637, 0.5733, 0.3403], ["O", 0.3951, 0.024, 0.226], ["P", 0.7764, 0.1928, 0.8892], ["O", 0.1967, 0.5106, 0.7154], ["O", 0.2076, 0.1085, 0.6583], ["P", 0.1454, 0.399, 0.3195], ["O", 0.9596, 0.0647, 0.3481], ["O", 0.5437, 0.3864, 0.5112], ["O", 0.0686, 0.3619, 0.7927], ["O", 0.2044, 0.8309, 0.6169], ["O", 0.1, 0.4837, 0.2187]]}, "structure_after_r2scan": {"lattice_angstrom": [[11.63, 0.285, -0.055], [0.285, 12.229, 0.159], [-0.055, 0.159, 12.034]], "sites_fractional": [["O", 0.7538, 0.092, 0.2687], ["Ba", 0.1866, 0.1269, 0.248], ["Ba", 0.6329, 0.2649, 0.141], ["O", 0.2011, 0.8945, 0.4153], ["Ba", 0.3805, 0.9579, 0.732], ["O", 0.9099, 0.8464, 0.5671], ["O", 0.062, 0.2202, 0.0626], ["Ba", 0.3067, 0.7615, 0.2486], ["O", 0.8803, 0.7804, 0.8626], ["O", 0.3347, 0.5598, 0.1932], ["P", 0.4143, 0.1613, 0.9761], ["O", 0.3802, 0.8608, 0.5321], ["O", 0.1, 0.6966, 0.2474], ["O", 0.2708, 0.2959, 0.6027], ["P", 0.6261, 0.0097, 0.9669], ["Ba", 0.7496, 0.9156, 0.7077], ["O", 0.9005, 0.1702, 0.9388], ["O", 0.0565, 0.335, 0.3606], ["P", 0.4315, 0.9655, 0.1162], ["O", 0.2704, 0.7031, 0.4692], ["N", 0.7574, 0.1092, 0.5469], ["Ba", 0.8507, 0.2737, 0.3713], ["N", 0.8549, 0.2829, 0.1307], ["O", 0.355, 0.8025, 0.9079], ["N", 0.9339, 0.0649, 0.1303], ["O", 0.6941, 0.7152, 0.7815], ["O", 0.3791, 0.1271, 0.8605], ["O", 0.1387, 0.5144, 0.9197], ["O", 0.5112, 0.4611, 0.1247], ["O", 0.5915, 0.9795, 0.8515], ["P", 0.4632, 0.5362, 0.2145], ["P", 0.1665, 0.4393, 0.8207], ["P", 0.7995, 0.6819, 0.8581], ["O", 0.7586, 0.5828, 0.2869], ["O", 0.2019, 0.4694, 0.4121], ["O", 0.312, 0.1753, 0.0521], ["O", 0.5218, 0.6932, 0.544], ["P", 0.7981, 0.1805, 0.6404], ["O", 0.2252, 0.1481, 0.4612], ["Ba", 0.4678, 0.308, 0.743], ["O", 0.8669, 0.5845, 0.8068], ["O", 0.5196, 0.6435, 0.2242], ["O", 0.4686, 0.4734, 0.3353], ["O", 0.5333, 0.8418, 0.3894], ["P", 0.0327, 0.5977, 0.2301], ["Ba", 0.5529, 0.069, 0.4246], ["N", 0.7801, 0.1387, 0.7656], ["P", 0.92, 0.7262, 0.535], ["P", 0.5116, 0.8126, 0.5105], ["Ba", 0.36, 0.5244, 0.5551], ["O", 0.5731, 0.8895, 0.5874], ["P", 0.2517, 0.8186, 0.5074], ["P", 0.9362, 0.1912, 0.0862], ["O", 0.3094, 0.9495, 0.0546], ["Ba", 0.0905, 0.7033, 0.7775], ["O", 0.6988, 0.9304, 0.0353], ["O", 0.4043, 0.1289, 0.5878], ["P", 0.8366, 0.5806, 0.3853], ["P", 0.8731, 0.0341, 0.2498], ["O", 0.1886, 0.9402, 0.8806], ["N", 0.8237, 0.6998, 0.4454], ["O", 0.9541, 0.6097, 0.1302], ["O", 0.8659, 0.2817, 0.6244], ["P", 0.2562, 0.8655, 0.9635], ["Ba", 0.6821, 0.7797, 0.2361], ["O", 0.5127, 0.5073, 0.7528], ["O", 0.6919, 0.1243, 0.9593], ["Ba", 0.5265, 0.6275, 0.9157], ["O", 0.2426, 0.3286, 0.2591], ["Ba", 0.9535, 0.8366, 0.0696], ["Ba", 0.1441, 0.1684, 0.8654], ["P", 0.5457, 0.3675, 0.3849], ["Ba", 0.043, 0.4264, 0.5739], ["Ba", 0.6849, 0.5477, 0.636], ["Ba", 0.2875, 0.4013, 0.0656], ["O", 0.737, 0.3114, 0.8895], ["O", 0.1797, 0.7955, 0.0339], ["O", 0.6613, 0.3725, 0.3294], ["O", 0.2682, 0.3585, 0.8523], ["Ba", 0.9123, 0.4516, 0.9863], ["O", 0.4839, 0.2628, 0.9699], ["N", 0.0045, 0.6437, 0.5906], ["P", 0.2768, 0.1741, 0.5748], ["O", 0.4901, 0.2639, 0.3497], ["N", 0.5032, 0.0547, 0.0346], ["O", 0.7548, 0.6492, 0.9733], ["O", 0.4929, 0.8559, 0.1222], ["Ba", 0.0507, 0.0119, 0.5272], ["O", 0.8325, 0.4849, 0.4682], ["O", 0.8656, 0.9092, 0.2523], ["O", 0.9683, 0.568, 0.3418], ["O", 0.4009, 0.0173, 0.2245], ["P", 0.7793, 0.1947, 0.8845], ["O", 0.1955, 0.5123, 0.719], ["O", 0.2048, 0.1076, 0.662], ["P", 0.1573, 0.4002, 0.3216], ["O", 0.9589, 0.072, 0.3406], ["O", 0.5458, 0.3873, 0.51], ["O", 0.0604, 0.3722, 0.7967], ["O", 0.1937, 0.8367, 0.619], ["O", 0.1079, 0.4855, 0.2186]]}, "run_times": ["r²SCAN and HSE06 on the channel's crystal in our DFT code (4 atoms): 11 s on 16 vCPUs (Intel Xeon).", "melt, quench and vibrations of the glass with PET-MAD, 6 runs (101 atoms): 1,425 to 1,992 s each on 4 vCPUs (AMD EPYC).", "r²SCAN relaxation of the glass in our DFT code, 4 runs (101 atoms): 252 to 942 s each on 16 vCPUs (Intel Xeon).", "levels of the glass in our DFT code, once with HSE06 and twice with dielectric-dependent PBE0, 4 runs (101 atoms): 474 to 612 s each on 16 vCPUs (Intel Xeon).", "r²SCAN relaxation of the glass in our DFT code, with no result, 2 runs: 806 to 1,921 s each on 16 vCPUs (Intel Xeon).", "melt and quench of the insulator on the channel with PET-MAD, 10 runs (283 atoms): 551 to 1,664 s each on 16 vCPUs (AMD EPYC, Intel Xeon).", "r²SCAN relaxation of the stack in our DFT code, 10 runs (373 atoms): 725 to 2,086 s each on 16 vCPUs (Intel Xeon)."]}